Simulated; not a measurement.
{"formula": "Zr6RhTe2", "space_group": "P-62m", "property": "dilute substitutional solute", "of": {"solute": "Fe"}, "method": {"name": "r²SCAN supercell, relaxed in a fixed cell and corrected for its strain", "program": "dft", "known_error": "In pure non-magnetic metals, plain r²SCAN missed 22 measured heats of solution by 0.13 eV on average and up to 0.5, 32 changes of volume by 0.6 Å³ and up to 3.8, with transition metals' the worst, and 18 bindings with a vacancy by 0.07 eV and up to 0.2, and all three heats at saturation were 0.3 to 0.7 eV too high; no compound was checked."}, "notes": ["One atom of Fe took the place of one of Rh or Te or Zr in a supercell of 54 atoms that repeats every 10.7 Å, and the atoms were relaxed in the fixed cell. Each of four unlike sites was calculated.", "An element's sites are numbered in the order in which the structure lists them.", "The values leave out spin–orbit coupling."], "values": {"replaces": "Rh", "heat_of_solution_from_its_element_eV": -0.25, "chemical_potential_of_the_replaced_atom_for_that_heat_from_its_element_eV": -2.0, "heat_of_solution_at_saturation_eV": 0.06, "change_of_volume_Å3_per_solute_atom": -4.3, "solute_moment_μB": 1.2}, "structure": {"cell": {"a": 7.829, "c": 3.682}, "sites": [["Zr", "3f", 0.4083, 0, 0], ["Zr", "3g", 0.7538, 0, 0.5], ["Rh", "1a", 0, 0, 0], ["Te", "2d", "1/3", "2/3", 0.5]], "relaxed_in": "r²SCAN", "starting_structure": "a calculated one, made by putting other elements into a structure from the Materials Project or the Crystallography Open Database and relaxing it with the learned potential PET-OMat"}, "ground_state": {"method": "r²SCAN", "program": "dft", "energy_above_hull_meV_per_atom": 0, "magnetic_order": "none"}, "notes_on_the_results": {"notes": ["Its heat of solution on Rh is −0.25 eV, counted from ferromagnetic bcc Fe (space group Im-3m), so dissolving it gives off heat. That is for the growth of the host that favours the solute most, with a chemical potential, counted from the element at 0 K, of −2.00 eV for Rh, in equilibrium with solid Zr₃Te from the Materials Project. The heat would be 0.50 eV on Te, 1.27 eV on Zr2 and 1.91 eV on Zr1, in the growth that favours each. So those differences needn't be site preferences. The Fe prefers the site of Rh to that of Te by 0.86 eV where the host is grown poorest in Rh, the site of Rh to that of Te by 0.51 eV where it is poorest in Te, and the site of Rh to that of Te by 0.80 eV where it is poorest in Zr. At saturation the heat on Rh is 0.06 eV, with chemical potentials, counted from the elements at 0 K, of −0.30 eV for Fe and −2.00 eV for Rh, in equilibrium with solid Zr₆FeTe₂ from the Materials Project. The higher the heat at saturation, the less dissolves. r²SCAN puts the magnetic metal Fe too low in energy beside many of its compounds, so a heat that is counted from it may be some tenths of an eV too high, above all where the solute loses its moment.", "With the Fe on Rh, relaxing moves the nearest atoms: 9 Zr by 0.05 Å inwards on average. The Fe stays on the site, and as nearest neighbours has 9 Zr at 2.60 to 3.18 Å. By the cell's stress and the host's bulk modulus, each atom of Fe would shrink the crystal by 4.3 Å³, or 20% of a mean atom's volume. The Fe has a moment of 1.21 μB. A real solute's may fluctuate or be screened, which this calculation can't show, and its size and heat depend on it. The cell has a net moment of 0.25 μB, along the solute's.", "On Te the Fe would change the volume by −5.8 Å³, has a moment of 3.05 μB, and has 9 Zr at 2.93 Å. On Zr2 it would change the volume by −8.8 Å³, has a moment of 3.14 μB, and has 2 Rh at 2.58 Å and 2 Te at 2.98 Å. On Zr1 it would change the volume by −2.9 Å³, ends 0.59 Å off the site, has a moment of 3.02 μB, and has 1 Rh at 2.75 Å, 4 Zr at 2.83 to 3.25 Å and 2 Te at 2.94 Å.", "No site between the atoms was calculated. Each cell was relaxed again after the Fe had been pushed 0.3 Å off its place, so that no symmetry could hold it. That gained no more than 0.02 eV. A lower form may still have been missed. Zero-point motion and the entropy of vibrations are left out."]}, "run_times": {"this_property": ["Choice of a supercell: 3 s on 16 vCPUs (AMD EPYC).", "r²SCAN single point, 11 runs: from 35 s (9 atoms, 1,050 k-points) to 17 min (54 atoms, 175 k-points, spin-polarised) on 16 vCPUs, summing to 58 min.", "r²SCAN relaxation in a fixed cell, 16 runs (54 atoms, 3×3×3 k-mesh): from 52 s (4 steps) to 10 min (spin-polarised, 7 steps) on 16 vCPUs (Intel Xeon), summing to 68 min.", "Together these used 34 vCPU-hours.", "Its runs, timed or not, include those on the perfect crystal, but not any shared ones behind its elements' energies and its competing phases."]}}